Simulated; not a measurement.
{"formula": "ScAgZnAl", "space_group": "F-43m", "property": "relaxed structure and formation energy", "method": {"name": "r²SCAN", "program": "dft", "known_error": "On alloys and other crystals with few anions or none in our tests, it missed measured formation enthalpies by 0.05 eV per atom and volumes by 1.5% on average. Its competing phases and elements may have used any of our builds. Put on one zero, their energies agreed within 0.13 meV per atom in nine of ten, but about one magnetic run in fifty ended in another state."}, "notes": ["A learned potential took the relaxation's first steps, and DFT finished it. No distortion of lower symmetry was looked for, except any that an order of spins or orbitals brings, so the crystal may be unstable against one.", "The hull is built from a list of measured and predicted phases of these elements, in the same method. Most of those were relaxed by a learned potential and then loosely by DFT, which in a few left the potential's cell as it was.", "In our tests the cohesive energies of 22 transition metals missed by 0.4 eV per atom on average, and a compound carries its elements' errors in proportion.", "The states at the Fermi level are averaged over about 0.1 eV.", "The formation energy is relative to hcp Sc (ferromagnetic in r²SCAN, unlike the real metal; the moments lower that metal by about 40 meV per Sc atom), fcc Ag, hcp Zn and fcc Al.", "Our list of phases has no other structure of this formula, so none was compared."], "structure": {"cell": {"a": 6.466}, "sites": [["Sc", "4a", 0, 0, 0], ["Ag", "4c", 0.25, 0.25, 0.25], ["Zn", "4d", 0.75, 0.75, 0.75], ["Al", "4b", 0.5, 0.5, 0.5]], "relaxed_in": "r²SCAN", "before_relaxation": {"source": "a calculated one from the Alexandria database", "space_group": "F-43m", "cell": {"a": 6.517}, "sites": [["Sc", "4a", 0, 0, 0], ["Ag", "4c", 0.25, 0.25, 0.25], ["Zn", "4d", 0.75, 0.75, 0.75], ["Al", "4b", 0.5, 0.5, 0.5]]}}, "values": {"formation_energy_eV_per_atom": -0.338, "energy_above_hull_meV_per_atom": 31, "cohesive_energy_eV_per_atom": 3.33, "band_gap_eV": 0.0, "states_at_fermi_level_per_eV_per_atom": 0.29, "unenhanced_sommerfeld_coefficient_mJ_per_K2_per_mol_of_atoms": 0.68, "density_g_per_cm3": 6.02, "volume_Å3_per_atom": 16.9, "magnetic_order": "none", "dimensions_of_bonding": 3, "is_polar": false, "nearest_neighbours_Å": {"Ag–Al": 2.8, "Sc–Zn": 2.8}, "neighbours": {"Sc": "4 Zn at 2.80 Å, 4 Ag at 2.80 Å and 6 Al at 3.23 Å", "Ag": "4 Al at 2.80 Å, 4 Sc at 2.80 Å and 6 Zn at 3.23 Å", "Zn": "4 Sc at 2.80 Å, 4 Al at 2.80 Å and 6 Ag at 3.23 Å", "Al": "4 Ag at 2.80 Å, 4 Zn at 2.80 Å and 6 Sc at 3.23 Å"}, "lowest_mixture_of_other_formulas": [{"formula": "Sc2Ag4Zn3", "space_group": "Fmmm", "share_of_atoms": 0.482, "formation_energy_eV_per_atom": -0.276, "structure_is_by_analogy": true}, {"formula": "Sc2ZnAl5", "space_group": "Pbam", "share_of_atoms": 0.286, "formation_energy_eV_per_atom": -0.47, "structure_is_by_analogy": true}, {"formula": "ScZnAl", "space_group": "P6_3mc", "share_of_atoms": 0.161, "formation_energy_eV_per_atom": -0.489, "structure_is_from": "our own calculations"}, {"formula": "ScAg2Al", "space_group": "Fm-3m", "share_of_atoms": 0.071, "formation_energy_eV_per_atom": -0.327, "structure_is_from": "the Materials Project"}], "energy_above_that_mixture_meV_per_atom": 31}, "notes_on_the_results": {"notes": ["No lower state came from starting with parallel spins."]}, "run_times": {"relaxation_and_ground_state": ["The learned potential PET-MAD, first guess at the structure, which DFT may not use (4 atoms): 15 s on 4 vCPUs (AMD EPYC).", "r²SCAN single point, 4 runs (4 atoms): from 7 s (8×8×8 k-mesh, light settings) to 11 s (8×8×8 k-mesh, spin-polarised, light settings) on 4 vCPUs (Intel Xeon), summing to 38 s.", "r²SCAN relaxation, 2 runs (4 atoms, 4 steps): 12 s (8×8×8 k-mesh) and 23 s (15×15×15 k-mesh) on 4 vCPUs (Intel Xeon).", "r²SCAN single point with band energies (4 atoms, 9×9×9 k-mesh, bands at 108 k-points): 13 s on 4 vCPUs (Intel Xeon).", "Together these used 6.7 vCPU-minutes."]}}